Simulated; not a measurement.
{"formula": "ScRh6GeP3", "space_group": "P-6", "property": "orbital make-up of the electronic states", "method": {"name": "r²SCAN, with Löwdin's projections of the states", "program": "our DFT code", "known_error": "In our tests on 61 crystals, our DFT code and VASP agreed within 0.05 eV on a centre and 1 point on a share nine times in ten, but another choice of orbitals often changes a share by 10 to 60% of itself, and typically moves a centre by 0.1 eV, or by 0.3 for an early metal's d and 0.7 for a metal's p."}, "notes": ["Our DFT code projects the states on free atoms' orbitals, made orthogonal by Löwdin's method, and our own script averages over energy, so counts and shares are approximate.", "A shell's centre is the mean energy of the middle 80% of its filled states, over all its element's atoms, and its marks are the means around their 10% and 90% points. Its count includes its share of the bonds, so a formally empty shell has one too.", "Energies are from the Fermi level, and states are counted down to −12 eV, or −17 for Sc 3d, Ge 4s, Ge 4p and P 3p. A shell may have gaps between its marks, so its centre is a mean and needn't be a level. Weight in a distant band can pull a mark far out, and the centre too.", "Densities of states are of both spins, and are converged to about 5%, except beside narrow peaks and in dips. Those at the Fermi level are averaged over about 0.1 eV, so beside a steep edge they take in its tail.", "The rest of the states lies in shells that aren't named, such as most elements' outer s, or in no orbital, as between the atoms. Most metals' empty p shells aren't projected on, so their neighbours' counts and shares take in part of that weight.", "The d shell of Sc is wide enough to take in part of the neighbours' states, so its weight in the filled states and at the Fermi level can be too high."], "values": {"filled_shells": {"Sc 3d": {"electrons_per_atom": 1.8, "centre_eV": -2.82, "lower_mark_eV": -7.6, "upper_mark_eV": -0.5}, "Rh 4d": {"electrons_per_atom": 8.3, "centre_eV": -3.16, "lower_mark_eV": -5.9, "upper_mark_eV": -1.1}, "Ge 4s": {"electrons_per_atom": 1.4, "centre_eV": -9.88, "lower_mark_eV": -10.7, "upper_mark_eV": -3.0}, "Ge 4p": {"electrons_per_atom": 2.8, "centre_eV": -4.66, "lower_mark_eV": -6.6, "upper_mark_eV": -1.6}, "P 3p": {"electrons_per_atom": 3.4, "centre_eV": -5.12, "lower_mark_eV": -6.9, "upper_mark_eV": -1.7}}, "states_at_the_fermi_level_per_eV_per_atom": 0.44, "mean_states_per_eV_per_atom_in_ranges_from_the_fermi_level": {"−1.5 to 0 eV": 0.57, "−0.3 to 0 eV": 0.52, "0 to 0.3 eV": 0.34, "0 to 1.5 eV": 0.42}, "shares_at_the_fermi_level_percent": {"Rh 4d": 66, "P 3p": 15, "Sc 3d": 8, "Ge 4p": 4, "the rest": 7}, "states_at_the_fermi_level_per_eV_per_atom_of_its_element": {"Sc 3d": 0.39, "Rh 4d": 0.53, "Ge 4s": 0.012, "Ge 4p": 0.22, "P 3p": 0.25}}, "structure": {"cell": {"a": 7.041, "c": 3.683}, "sites": [["Sc", "1a", 0, 0, 0], ["Rh", "3j", 0.4962, 0.0773, 0], ["Rh", "3k", 0.1669, 0.7848, 0.5], ["Ge", "1c", "1/3", "2/3", 0], ["P", "3k", 0.3638, 0.1667, 0.5]], "relaxed_in": "r²SCAN", "starting_structure": "a calculated one, made by putting other elements into a structure from the Materials Project or the Crystallography Open Database and relaxing it with the learned potential PET-OMat"}, "ground_state": {"method": "r²SCAN", "program": "our DFT code", "energy_above_hull_meV_per_atom": 29, "magnetic_order": "none"}, "notes_on_the_results": {"notes": ["Within 1.5 eV of the Fermi level the density of states, per eV and atom and averaged over about 0.1 eV, is highest (1.05) at the lower end of that range. Within 1.5 eV of the Fermi level it is lowest (0.28) at +0.75 eV."]}, "run_times": {"this_property": ["Our DFT code, r²SCAN single point with density of states (11 atoms, 360 k-points, 2,178-point k-mesh for the density of states): 32 s on 16 vCPUs (AMD EPYC)."]}}